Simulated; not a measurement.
{"material": "amorphous SiO₂/largely crystalline HfO₂ with an oxide layer of 75% Al and 25% Ga", "family": "dipole layers between amorphous silica and largely crystalline hafnia", "design": {"dopant": "Ga", "codopant": "Al", "share": 75}, "added_cations_1e14_per_cm2": {"Al": 5.44, "Ga": 1.81}, "method": "Learned potentials made this structure. NEP89 quenched the two films, and PET-MAD relaxed them, and then, with every mass set to 25 u, melted the middle of the stack at 5000 K, held it at 3200 K for 4.5 ps, cooled it to 1400 K in 9 ps and then to 100 K, and relaxed it. r²SCAN at 500 eV (PAW, Γ point, dipole correction) then relaxed it for up to 12 steps, towards 0.12 eV/Å. Atoms tagged 0 stayed where the potentials put them, and those tagged 2 moved as one body. The undoped stacks' and crystalline oxides' values were calculated beforehand in the DFT code, with the same PAW files. A threshold shift is the vacuum step of a blank, which is the same stack with a layer of HfO₂, less this stack's.", "check_against_measurements": "This method missed its check: for six elements, differences between mean shifts were 0.32 V off, where 0.25 was allowed and predicting no change gives 0.44. That supports a large change's direction, and not its size. The other quantities are unchecked. Measured with Al alone, in other stacks: +40 mV for each 10¹⁴/cm² (Suarez-Segovia et al., IEEE Electron Device Letters), and +0.12 V for 0.56 nm of its oxide (Zheng et al., IEEE Transactions on Electron Devices, 2022). No measured shift was compared for Ga.", "limits": "There is no silicon channel, gate metal or fixed charge, and the layer was put at the interface by hand. The potentials have no explicit long-range electrostatics. PET-MAD's energies favour large dipoles more than r²SCAN's do, so it probably exaggerates differences between layers. The slab's free faces can set its gap. The melt's height is fixed by an assumed volume for each oxide, which the added thickness mostly repeats.", "note": "This is one small glass. Its step scatters from glass to glass by 0.6 to 1.2 V, depending on the layer, so only the mean of many is a prediction. A state's shares are as the DFT code divides it among the atoms, and another division would give other shares.", "zero_of_the_shifts": "The blank only adds HfO₂ to HfO₂, which should shift nothing, yet its vacuum step lies 0.26 ± 0.05 V from that of the stack with no layer, for an unknown cause. So the zero of these shifts is unsure by about that much, and those from the blank were mostly more negative than the measured ones.", "threshold_shift_of_all_cells_V": {"mean": 0.193, "standard_error": 0.076, "cells": 128, "mean_from_the_stack_with_no_layer": 0.458}, "r2SCAN": {"vacuum_step_hafnia_less_silica_eV": -1.736, "slab_gap_eV": 4.296, "highest_filled_state_shares": {"Si": 0.02, "O": 0.96, "Hf": 0.01, "Al": 0.01, "Ga": 0.01}, "lowest_empty_state_shares": {"Si": 0.0, "O": 0.39, "Hf": 0.61, "Al": 0.0, "Ga": 0.0}, "threshold_shift_V": -0.177, "largest_force_left_eV_per_angstrom": 0.156, "dopants": {"Al": {"effective_coordination_number": 4.04, "oxygen_bond_angstrom": 1.774, "share_of_its_oxygens_on_Si": 0.38, "share_of_its_oxygens_on_Hf": 0.52}, "Ga": {"effective_coordination_number": 3.92, "oxygen_bond_angstrom": 1.86, "share_of_its_oxygens_on_Si": 0.43, "share_of_its_oxygens_on_Hf": 0.57}}, "Si_O_Si_bridges": 43, "oxygens_on_one_Si": 10, "O_O_bonds": 0}, "structure_from_the_learned_potentials": {"cell_angstrom": [10.5, 10.5, 28.0], "elements": "Si Si O O O O Si Si O Si Si Si O O Si O O O O O Si Si Si O Si Si O O Si Si O Si O O O O O Si Si O O O O O O O O O O O Si O Si O O O Si O O O Si O O O O O O O O Si Si O O O O O O O O Hf Hf O Hf Hf O O Hf O O Hf Hf O O O Hf O O O O O O O Hf O O Hf Hf Hf Hf O O Hf Hf O O O Hf Hf O O O O O O Hf O O Hf Hf O O O O Hf O O Hf O O O Hf O Hf O O O O O O Al O Ga O Al Al O O Al O O Al Ga Al O", "tags": "01010001011101111101010101100000111011110001101110110101101000011001101012222211222222211221121212121111111222211221222111212212121221111122111111111111111111111111", "positions_angstrom": [[0.085, 1.847, 6.162], [1.03, 8.094, 9.138], [5.733, 1.923, 8.824], [10.495, 2.815, 12.356], [9.48, 2.924, 5.53], [9.494, 8.159, 6.102], [8.336, 3.964, 6.157], [0.813, 9.301, 11.965], [6.788, 7.422, 5.872], [0.355, 1.433, 13.148], [6.887, 2.178, 9.954], [5.631, 8.457, 13.004], [6.843, 3.628, 5.583], [3.267, 5.804, 10.793], [4.533, 6.795, 10.871], [3.713, 3.794, 12.508], [5.805, 5.848, 10.852], [8.151, 10.279, 12.428], [8.656, 5.58, 6.053], [5.655, 5.875, 18.843], [0.212, 9.227, 6.453], [0.23, 3.964, 11.222], [4.4, 2.756, 8.429], [0.092, 5.394, 11.958], [8.275, 7.118, 6.534], [8.8, 7.188, 9.585], [1.31, 8.882, 10.513], [4.267, 8.167, 5.09], [3.259, 9.254, 5.84], [3.869, 7.798, 8.209], [1.657, 8.867, 5.729], [5.261, 3.991, 5.844], [9.083, 6.448, 14.191], [8.322, 5.988, 10.511], [1.893, 9.057, 13.066], [4.216, 2.88, 5.219], [4.499, 7.601, 12.256], [6.719, 0.565, 12.645], [7.927, 5.31, 14.245], [3.969, 3.394, 9.829], [1.594, 2.156, 5.613], [10.28, 0.24, 5.966], [2.362, 7.375, 8.637], [4.655, 7.836, 9.616], [9.974, 8.278, 12.408], [8.092, 7.309, 8.154], [8.302, 1.647, 9.318], [5.532, 9.971, 12.45], [7.055, 3.739, 10.304], [3.715, 9.208, 7.411], [7.16, 5.078, 11.168], [8.483, 8.591, 10.359], [5.203, 6.975, 5.769], [7.419, 4.864, 12.742], [8.313, 3.641, 7.738], [7.158, 7.9, 12.57], [8.381, 8.767, 11.963], [0.012, 2.103, 7.763], [10.388, 6.984, 9.354], [4.516, 6.73, 7.209], [3.172, 1.799, 5.89], [5.078, 5.465, 5.144], [3.427, 1.845, 7.501], [1.717, 3.748, 10.692], [9.865, 3.657, 9.871], [3.462, 0.288, 5.333], [4.916, 3.97, 7.456], [5.501, 8.404, 14.578], [6.552, 1.551, 11.399], [9.313, 2.744, 8.631], [3.209, 4.186, 11.024], [0.502, 9.185, 8.071], [7.634, 9.291, 15.669], [4.27, 4.134, 21.097], [1.794, 2.379, 22.855], [4.602, 5.884, 22.908], [9.852, 2.377, 22.909], [1.794, 5.882, 22.855], [3.034, 4.074, 17.41], [9.47, 6.011, 17.756], [3.16, 9.381, 21.382], [7.042, 9.383, 22.853], [5.748, 7.63, 22.483], [0.496, 4.126, 22.484], [4.27, 0.632, 21.098], [1.742, 7.632, 20.896], [0.495, 7.628, 22.483], [2.952, 7.498, 17.213], [2.805, 0.848, 17.161], [0.498, 0.627, 22.484], [8.41, 9.38, 21.381], [0.91, 5.638, 16.994], [5.55, 4.063, 17.102], [9.522, 0.628, 21.097], [4.236, 2.466, 17.413], [6.993, 7.628, 20.896], [0.38, 3.008, 16.689], [1.794, 9.379, 22.855], [0.377, 2.493, 19.179], [7.044, 5.883, 22.856], [10.388, 7.96, 18.002], [2.59, 9.374, 19.009], [6.824, 4.115, 18.75], [0.294, 5.74, 19.309], [5.642, 2.288, 18.88], [1.619, 7.375, 18.774], [1.519, 4.162, 18.734], [3.159, 5.883, 21.382], [5.745, 0.63, 22.484], [4.602, 9.38, 22.908], [7.04, 2.379, 22.853], [4.012, 9.277, 17.306], [9.331, 9.333, 16.899], [9.853, 5.878, 22.906], [1.742, 4.13, 20.899], [5.435, 0.448, 16.834], [8.409, 2.377, 21.383], [8.41, 5.878, 21.381], [4.6, 2.384, 22.91], [8.04, 9.394, 19.098], [2.94, 2.369, 19.222], [0.232, 0.29, 12.0], [9.52, 4.126, 21.098], [8.086, 2.266, 19.305], [3.16, 2.383, 21.381], [6.992, 0.63, 20.897], [10.388, 0.317, 17.908], [5.745, 4.132, 22.485], [9.434, 2.212, 17.743], [6.99, 4.132, 20.899], [8.107, 6.009, 19.302], [1.742, 0.633, 20.897], [9.521, 7.629, 21.094], [6.74, 7.665, 18.782], [5.465, 7.697, 17.035], [2.941, 5.814, 19.192], [6.711, 0.534, 18.775], [8.632, 4.039, 14.951], [4.271, 7.632, 21.095], [9.852, 9.378, 22.908], [1.597, 0.807, 18.825], [0.169, 9.243, 15.54], [4.279, 5.74, 17.279], [7.966, 0.884, 17.028], [6.652, 1.144, 14.143], [1.244, 6.962, 14.414], [8.539, 4.154, 17.643], [5.425, 9.396, 18.919], [8.054, 7.409, 17.138], [2.749, 0.889, 15.256], [3.511, 5.396, 15.308], [3.222, 3.766, 14.236], [6.765, 6.0, 15.134], [10.452, 6.598, 13.185], [1.624, 8.694, 14.733], [1.824, 1.351, 13.862], [9.855, 1.53, 14.416], [1.739, 5.625, 15.431], [2.993, 9.614, 15.456], [1.338, 4.202, 14.46], [6.722, 7.687, 15.654], [10.262, 3.272, 14.928], [6.842, 0.373, 15.664], [3.792, 2.346, 15.315]]}, "structure_after_r2SCAN": {"cell_angstrom": [10.5, 10.5, 28.0], "elements": "Si Si O O O O Si Si O Si Si Si O O Si O O O O O Si Si Si O Si Si O O Si Si O Si O O O O O Si Si O O O O O O O O O O O Si O Si O O O Si O O O Si O O O O O O O O Si Si O O O O O O O O Hf Hf O Hf Hf O O Hf O O Hf Hf O O O Hf O O O O O O O Hf O O Hf Hf Hf Hf O O Hf Hf O O O Hf Hf O O O O O O Hf O O Hf Hf O O O O Hf O O Hf O O O Hf O Hf O O O O O O Al O Ga O Al Al O O Al O O Al Ga Al O", "tags": "01010001011101111101010101100000111011110001101110110101101000011001101012222211222222211221121212121111111222211221222111212212121221111122111111111111111111111111", "positions_angstrom": [[0.085, 1.847, 6.162], [1.04, 8.13, 9.15], [5.733, 1.923, 8.824], [10.229, 2.888, 12.438], [9.48, 2.924, 5.53], [9.494, 8.159, 6.102], [8.336, 3.964, 6.157], [0.696, 9.443, 11.885], [6.788, 7.422, 5.872], [0.153, 1.497, 13.182], [6.884, 2.177, 9.937], [5.449, 8.471, 12.925], [6.843, 3.628, 5.583], [3.217, 5.682, 10.786], [4.471, 6.695, 10.887], [3.841, 3.699, 12.5], [5.752, 5.767, 11.094], [8.021, 10.257, 12.43], [8.656, 5.58, 6.053], [5.446, 5.525, 18.742], [0.212, 9.227, 6.453], [0.194, 3.916, 11.249], [4.4, 2.756, 8.429], [0.112, 5.402, 11.835], [8.275, 7.118, 6.534], [8.766, 7.222, 9.59], [1.299, 9.027, 10.468], [4.267, 8.167, 5.09], [3.259, 9.254, 5.84], [3.869, 7.798, 8.209], [1.657, 8.867, 5.729], [5.261, 3.991, 5.844], [8.92, 6.663, 13.765], [8.255, 6.022, 10.503], [1.758, 9.21, 13.009], [4.216, 2.88, 5.219], [4.309, 7.604, 12.204], [6.592, 0.552, 12.607], [7.97, 5.401, 14.036], [3.882, 3.338, 9.809], [1.594, 2.156, 5.613], [10.28, 0.24, 5.966], [2.362, 7.375, 8.637], [4.67, 7.709, 9.615], [9.909, 8.359, 12.252], [8.092, 7.309, 8.154], [8.312, 1.648, 9.338], [5.368, 9.998, 12.389], [7.027, 3.755, 10.205], [3.715, 9.208, 7.411], [7.161, 5.028, 11.15], [8.342, 8.616, 10.319], [5.203, 6.975, 5.769], [7.642, 4.609, 12.647], [8.313, 3.641, 7.738], [6.966, 7.932, 12.474], [8.249, 8.76, 11.924], [0.012, 2.103, 7.763], [10.372, 7.058, 9.446], [4.516, 6.73, 7.209], [3.172, 1.799, 5.89], [5.078, 5.465, 5.144], [3.427, 1.845, 7.501], [1.707, 3.514, 10.964], [9.914, 3.646, 9.851], [3.462, 0.288, 5.333], [4.916, 3.97, 7.456], [5.315, 8.393, 14.516], [6.513, 1.586, 11.392], [9.313, 2.744, 8.631], [3.196, 4.068, 11.073], [0.502, 9.185, 8.071], [7.461, 9.009, 15.567], [4.073, 3.704, 20.877], [1.596, 1.949, 22.635], [4.405, 5.454, 22.689], [9.655, 1.947, 22.69], [1.596, 5.451, 22.636], [2.779, 3.714, 17.17], [9.274, 5.444, 17.305], [2.962, 8.951, 21.162], [6.845, 8.952, 22.634], [5.55, 7.2, 22.264], [0.299, 3.696, 22.264], [4.073, 0.202, 20.878], [1.545, 7.202, 20.676], [0.298, 7.197, 22.263], [2.809, 7.142, 16.968], [2.376, 0.807, 16.865], [0.301, 0.197, 22.265], [8.213, 8.95, 21.162], [0.744, 5.806, 16.605], [5.292, 3.738, 16.965], [9.325, 0.198, 20.877], [4.029, 2.123, 17.247], [6.795, 7.197, 20.676], [0.041, 3.286, 16.85], [1.596, 8.949, 22.635], [0.175, 2.025, 19.001], [6.847, 5.452, 22.636], [10.064, 7.621, 17.979], [2.414, 9.011, 18.703], [6.566, 3.75, 18.584], [0.087, 5.24, 18.91], [5.448, 1.912, 18.714], [1.341, 6.948, 18.432], [1.317, 3.691, 18.554], [2.962, 5.453, 21.162], [5.548, 0.2, 22.264], [4.404, 8.95, 22.689], [6.843, 1.949, 22.634], [3.92, 8.839, 17.106], [9.151, 8.945, 16.787], [9.656, 5.448, 22.687], [1.545, 3.7, 20.679], [5.174, 0.115, 16.69], [8.212, 1.947, 21.163], [8.212, 5.448, 21.162], [4.402, 1.954, 22.69], [7.852, 9.006, 18.867], [2.762, 1.944, 19.042], [0.018, 0.392, 11.994], [9.323, 3.696, 20.878], [7.929, 1.841, 19.113], [2.962, 1.952, 21.162], [6.795, 0.199, 20.678], [10.174, 0.009, 17.63], [5.547, 3.701, 22.265], [9.203, 1.881, 17.574], [6.793, 3.702, 20.679], [7.945, 5.563, 19.029], [1.545, 0.202, 20.677], [9.324, 7.199, 20.875], [6.652, 7.223, 18.563], [5.328, 7.286, 16.858], [2.721, 5.424, 18.974], [6.494, 0.15, 18.589], [8.931, 4.585, 15.117], [4.074, 7.202, 20.875], [9.655, 8.948, 22.689], [1.395, 0.388, 18.583], [0.012, 8.905, 15.426], [4.049, 5.383, 17.225], [7.702, 0.593, 16.886], [6.537, 1.046, 14.133], [1.282, 6.885, 14.073], [8.12, 3.681, 17.368], [5.255, 8.988, 18.72], [7.886, 6.966, 16.855], [2.626, 0.705, 15.068], [3.516, 5.234, 15.192], [3.275, 3.602, 14.199], [6.626, 5.885, 14.73], [10.411, 6.674, 12.944], [1.495, 8.581, 14.587], [1.644, 1.337, 13.802], [9.755, 1.666, 14.563], [1.773, 5.634, 15.196], [2.856, 9.434, 15.351], [1.396, 4.088, 14.412], [6.529, 7.45, 15.469], [10.306, 3.383, 14.973], [6.609, 0.067, 15.541], [3.788, 2.069, 15.131]]}, "run_times": ["melt and quench of 2 cells with the learned potential PET-MAD, 64 runs (164 atoms): 2,020 to 6,448 s each on 4 vCPUs (AMD EPYC, Intel Xeon).", "r²SCAN relaxation, 128 runs (164 atoms): 102 to 666 s each on 16 vCPUs (AMD EPYC, Intel Xeon).", "HSE06 single point, 4 runs (164 atoms): 408 to 1,128 s each on 16 vCPUs (AMD EPYC, Intel Xeon)."]}